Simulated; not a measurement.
{"formula": "PbS", "space_group": "Fm-3m", "property": "relaxed structure and ground state", "method": {"name": "PBEsol", "program": "dft", "in_general": "The crystal is relaxed with density functional theory in a plane-wave PAW code, using PBEsol, a GGA functional, with spin. DFT starts from a learned potential's guess (PET-MAD or PET-OMat) where that lies near the starting structure, and from the starting structure too where the guess goes far. A few collinear magnetic orders are tried wherever a moment survives, and the relaxation keeps the starting symmetry unless such an order lowers it. All this is at 0 K, for perfectly ordered crystals, without zero-point energy, spin–orbit coupling, a Hubbard U or long-range dispersion forces.", "caveats": ["Spin–orbit coupling, which is left out, may narrow or close this gap. In our tests on 186 insulators with lead, pooled over methods from PBE and r²SCAN to hybrids and G₀W₀, it took 0.3 eV off the gap in the median, and up to 1.4."]}, "values": {"volume_Å3_per_atom": 25.68, "density_g_per_cm3": 7.74, "formation_energy_eV_per_atom": -0.545, "band_gap_eV": 0.19, "least_direct_gap_eV": 0.19, "magnetic_order": "none"}, "structure": {"cell": {"a": 5.9}, "sites": [["Pb", "4a", 0, 0, 0], ["S", "4b", 0.5, 0.5, 0.5]], "relaxed_in": "PBEsol", "starting_structure": "a measured one from the Crystallography Open Database", "before_relaxation": {"space_group": "Fm-3m", "cell": {"a": 5.93}, "sites": [["Pb", "4a", 0, 0, 0], ["S", "4b", 0.5, 0.5, 0.5]]}}, "measured": ["Measured at 250 K: a = 5.930 Å (Noda et al., Acta Crystallographica C, 1987; COD 9013402). The relaxed volume is 1.5% smaller."], "notes_on_the_results": {"notes": ["Relaxed PbS: space group Fm-3m, 2 atoms in the primitive cell, 25.68 Å³ per atom, 7.74 g/cm³", "Neighbours: Pb has 6 S at 2.95 Å [PbS₆ octahedron]. S has 6 Pb at 2.95 Å.", "Formation energy: −0.545 eV per atom, from fcc Pb (space group Fm-3m) and orthorhombic S₈ (space group Fddd).", "Magnetism: no moments survive from a start with parallel spins.", "Band gap (PBEsol): 0.19 eV, direct, at L. Spin–orbit coupling, which is left out, may narrow or close this gap. In our tests on 186 insulators with lead, pooled over methods from PBE and r²SCAN to hybrids and G₀W₀, it took 0.3 eV off the gap in the median, and up to 1.4."]}, "run_times": {"this_calculation": ["PBEsol single point, 2 runs (2 atoms): 2 s (9×9×9 k-mesh) and 3 s (6×6×6 k-mesh, spin-polarised) on 4 vCPUs (Intel Xeon).", "PBEsol relaxation (2 atoms, 7×7×7 k-mesh, 5 steps): 2 s on 4 vCPUs (Intel Xeon).", "PBEsol single point with band energies, 3 runs (2 atoms, 432 k-points): from 1 s (bands at 12 k-points) to 3 s (bands at 97 k-points) on 4 vCPUs (Intel Xeon), summing to 6 s.", "Together these used 52 vCPU-seconds."]}}